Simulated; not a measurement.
{"formula": "MnSnF6", "space_group": "Fm-3m", "property": "Mössbauer parameters", "of": {"nucleus": "119Sn"}, "method": {"name": "r²SCAN", "program": "dft", "known_error": "In our tests its isomer shifts missed 27 measured ones by 0.12 mm/s on average, and its splittings were typically a quarter off, and too large for tin(II)."}, "notes": ["The parameters are for atoms at rest. Velocities are for the γ ray of 23.87 keV. They are calculated without the U, on the structure and in the magnetic order that r²SCAN+U gave. The splitting has the sign of eQVzz, for the excited level's tabulated quadrupole moment Q of −132 mb (Stone, IAEA, INDC(NDS)-0833, 2021).", "The hyperfine field rests on the calculated magnetic order, leaves out its orbital and dipolar parts, and isn't given as a value. At Sb in Pd₂MnSb it was 15% too large (Phys. Rev. C 13, OSTI 7362589).", "The isomer shift is against CaSnO₃ or SnO₂, from the density at the nucleus by a straight line that is fitted to the measured shifts of 27 sites. How well it ranks similar crystals hasn't been tested.", "Spin–orbit coupling is left out, which can move the gradients at and beside Sn. In our tests it moved some heavy elements' by next to nothing, and Bi's in Bi₂Se₃ by over half.", "The gradients are those of the magnetic state, whose order, uneven filling of the orbitals or slight distortion can give a site a gradient or an asymmetry that the structure's symmetry forbids.", "The remaining notes are on the crystal's structure and ground state.", "In our tests on five chlorides and bromides, the gap in r²SCAN with a U was up to 1.5 eV too narrow. We have tested no fluoride, whose gap may be several eV too narrow.", "r²SCAN+U can choose the wrong magnetic order, or give one to a crystal that really has none."], "caution": "The crystal's structure or ground state is in some doubt; see the notes after the results.", "values": {"sites": {"Sn": {"isomer_shift_mm_per_s": -0.3, "quadrupole_splitting_mm_per_s": 0.0, "Vzz_1e21_V_per_m2": 0.027, "asymmetry": 0, "Vzz_axis": "along ⟨100⟩ (towards a neighbouring F)", "contact_hyperfine_field_T": null}}}, "structure": {"cell": {"a": 8.143}, "sites": [["Mn", "4a", 0, 0, 0], ["Sn", "4b", 0.5, 0.5, 0.5], ["F", "24e", 0.258, 0, 0]], "relaxed_in": "r²SCAN+U (U = 1.7 eV on Mn)", "starting_structure": "a calculated one from the Alexandria database"}, "ground_state": {"method": "r²SCAN+U", "program": "dft", "energy_above_hull_meV_per_atom": 11, "magnetic_order": "antiferromagnetic"}, "notes_on_the_results": {"notes": ["At Sn the calculation gives a contact hyperfine field of size 21.2 T.", "By Löwdin's projections, Sn's valence shell holds 0.70 s and 1.16 p electrons, of which the p orbital along the axis of Vzz holds 0.39 electrons, and the two across it 0.39 each on average. These counts move charge from anions to cations, so they compare only between sites with like neighbours, and to about 0.03 electron. In our tests an imbalance of under 0.2 electron followed the gradient poorly. In a few test crystals an s electron was worth about +3.6 mm/s of shift, and a p electron −0.4.", "The structure's symmetry would allow no gradient at Sn, but the magnetic order, or a distortion too slight to be shown, breaks that symmetry.", "The remaining notes are on the crystal's structure and ground state.", "The crystal lies 11 meV per atom above another structure of this formula, one from the Materials Project in space group R-3."]}, "run_times": {"this_property": ["r²SCAN single point, 2 runs (16 atoms, spin-polarised): 11 s (36 k-points) and 13 s (150 k-points) on 4 vCPUs (AMD EPYC).", "r²SCAN single point with electric field gradients (16 atoms, 150 k-points, spin-polarised): 28 s on 4 vCPUs (AMD EPYC).", "r²SCAN single point (16 atoms, 150 k-points, spin-polarised): 41 s on 4 vCPUs (AMD EPYC).", "Together these used 6.2 vCPU-minutes."]}}